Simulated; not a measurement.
{"formula": "Ca2AlCrO5", "space_group": "Ima2", "property": "altermagnetism and spin splitting", "method": {"name": "r²SCAN+U (U = 1 eV on Cr)", "program": "dft", "known_error": "Its classing of a given order agreed with a second analysis for all 137 antiferromagnets in our tests, and r²SCAN overstated the largest splitting by 40% in the one metal that we set against photoemission (Yang et al., arXiv:2405.12575)."}, "notes": ["These values belong to the calculated collinear order, which may well not be the real one, and another order would have others.", "In the calculated order, spins are opposed in all of the Cr–Cr pairs at 3.87 Å and in none at 5.34 Å. The real crystal's pattern can be another.", "A mean splitting is over a k-mesh with points where symmetry allows no splitting, which in our tests made it typically 5% too low, and can hide most of a small one.", "The remaining notes are on the crystal's structure and ground state.", "In our tests on oxides, the gap in r²SCAN with a U missed measured ones by 0.5 eV on average, and was about as often too wide as too narrow.", "r²SCAN+U can choose the wrong magnetic order, or give one to a crystal that really has none."], "structure": {"cell": {"a": 14.132, "b": 5.616, "c": 5.336}, "sites": [["Ca", "8c", 0.1078, 0.031, 0], ["Al", "4b", 0.25, 0.578, 0.0391], ["Cr", "4a", 0, 0, 0.4906], ["O", "4b", 0.25, 0.6477, 0.3687], ["O", "8c", 0.0151, 0.7471, 0.243], ["O", "8c", 0.144, 0.0686, 0.474]], "relaxed_in": "r²SCAN+U (U = 1 eV on Cr)", "starting_structure": "a calculated one from the Materials Project"}, "values": {"is_altermagnet": true, "largest_spin_moment_within_a_sphere_μB": 2.35, "wave_type": "d", "mean_splitting_in_the_top_1_eV_of_filled_states_eV": 0.003, "mean_splitting_in_the_bottom_1_eV_of_empty_states_eV": 0.026, "largest_splitting_in_those_filled_states_eV": 0.023, "is_clearly_below_other_sorts_of_order": false, "best_other_order_less_best_altermagnet_meV_per_magnetic_atom": 0.3}, "ground_state": {"method": "r²SCAN+U", "program": "dft", "energy_above_hull_meV_per_atom": 2, "magnetic_order": "antiferromagnetic"}, "notes_on_the_results": {"notes": ["It is an altermagnet, of d-wave type. No translation or inversion takes one spin's atoms to the other's, but a mirror does. So the two spins' bands are split, with a sign that changes across two surfaces through Γ. Of the orders that were searched, the best that isn't an altermagnet lies within 0.5 meV per Cr of it, which is too close to rank. That compares the best order of each sort on the structure and k-points of the search's rougher runs, and so leaves out what each gains by relaxing. The two oppose about the same shares of the near pairs of spins, so a list of orders by those shares may show them as one. An order that alternates from cell to cell is no altermagnet. For each of the 4 distinct ways to double the cell, the one that is most like this order was also run, with no atom moved from this order's own relaxed structure. The lowest of those, which alternates across the (100) planes, lies within 0.5 meV per Cr of it, which is too close to rank. The energy that is given for the best other order counts the lowest of the doubled cells too.", "The splittings leave out spin–orbit coupling, and are between each band and the same band of the other spin at its k-point. The largest splitting found in the top 1 eV of the filled states is 0.023 eV, between −0.56 and −0.54 eV from the valence top, at the zone-boundary point k = (0.5, 0.5, 0). Bands are paired in order of energy, which understates a splitting where they cross. Here k is in the reciprocal axes of the conventional cell."]}, "run_times": {"this_property": ["r²SCAN+U single point, 5 runs (spin-polarised): from 18 s (18 atoms, 128 k-points) to 41 s (36 atoms, 64 k-points) on 16 vCPUs (AMD EPYC), summing to 2.5 min."]}}